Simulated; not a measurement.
{"film": "amorphous In–Ga–Zn oxide (In:Ga:Zn = 5:1:6)", "defect": "an oxygen vacancy", "method": "Plane-wave PAW DFT in VASP 6.6.1, with the potentials In_d, Ga_d_GW, Zn, O and H, at 450 eV, in a periodic amorphous cell of about 72 metal atoms, made self-consistent at the one k-point (¼, ¼, ¼). Each run begins with a rough one in PBEsol, which in a charged cell gives a BRMIX warning, as it starts from neutral atoms. Every run is a single point at a structure that r²SCAN relaxed in our DFT code, in a cell that a learned potential had quenched. A defect's structure is a minimum from a search about one site. It needn't be the lowest there, nor its charge the stable one. The cell has one defect for about 100 O, and a uniform background cancels any charge. Its O are matched to the perfect film's by the least movement, which also names any vacant site, and a distance from the defect is from the nearest of that site and its H. r²SCAN and LAK are meta-GGAs, and HSE06 is a screened hybrid. A quadrupole coupling, as NMR sees it, is C_Q = eQV_zz/h, where V_zz is the largest principal value in size of the electric field gradient at the nucleus, with the atoms at rest and no spin. η is that tensor's asymmetry, from 0 to 1, and near 1 the sign of C_Q means little. Q is 2.85783 for ²H, −25.58 for ¹⁷O, 772 for ¹¹⁵In, 107 for ⁷¹Ga and 122 for ⁶⁷Zn, in mb (Pyykkö, Mol. Phys. 116, 1328, 2018), the last good to 8%. The cores are frozen, so their polarisation is left out. The atoms described are any H, any hydroxyl's O, the nearest metal to any H on metal and, where electrons are trapped, the nearby metal or pair of metals whose spheres gain most s electrons in r²SCAN. Beside an H, those must also match the metals that hold the electrons in our DFT code. If that leaves no O or no metal, the most changed one is added, which is that within 4 Å whose 1s level the defect moves most, up or down. In, Ga and Zn count as bonded to O within 2.65, 2.35 and 2.5 Å, and to H within 2.45, 2.2 and 2.25, and H to O within 1.3.", "film's_making": "The film is modelled by 7 cubic, periodic and stoichiometric cells of 162 atoms, with no surface and no hydrogen of their own. A learned potential cooled each from a melt, at 10 K/ps from 1,900 to 700 K, at no pressure. 1 more of this film's cells was dropped for beginning to crystallise. r²SCAN relaxed the cells to zero pressure, though a cube keeps a shear stress of about 1 GPa, and aged them: it put a vacancy (neutral, and +2) or a proton at each O, or a hydride beside each metal atom, relaxed, undid that and relaxed again, and kept any form that was over 0.04 eV lower with no O–O or metal–metal bond. A wider search can still find lower ones. A sputtered or ALD film isn't made so, and its structure may differ.", "known_errors": "Against PySCF's r²SCAN with all electrons in 11 small molecules, the gradients at In, Ga and Zn were on average 10 to 12% too small with the usual potentials, and 2 to 4% with semicore ones, which free the next s and p shells. With either they were about 4% too small at O, and 3% too large at H. In four cells of amorphous InGaZnO₄, semicore potentials raised In's by 10%, Ga's by 9% and Zn's by 4%. No value here is corrected for that. In five defects' cells with the usual potentials, a cutoff of 600 eV or four k-points moved an element's in r²SCAN by under 1% on average. No larger cell was tried, and no second code has repeated a film.", "lab_check": "Against seven measured couplings of Zn, Ga and O in crystalline oxides and hydroxides, r²SCAN's median miss was 20%, which misses our bar of 15%, LAK's 20% and HSE06's 18%. r²SCAN's were 20 to 26% too small at three Ga, 43% at the one Zn, and up to 17% too large at three O. With semicore potentials, which we tried afterwards, its median miss was 18%. We found none at In or H, or in a film.", "series": "Quadrupole couplings: oxygen vacancies in amorphous In–Ga–Zn oxide (In:Ga:Zn = 5:1:6)", "cell": {"name": "cell 2, site 112", "atoms_with_no_defect": "In30 Ga6 Zn36 O90", "side_Å": 12.76, "film's_density_g/cm³": 6.14}, "charge": "+2", "metals_about_the_vacant_site_in_the_perfect_film": "InZn3", "atoms_within_4_Å_of_the_defect_or_described_below,_by_their_numbers_in_this_cell,_xyz_in_Å": "the vacant site: 0.00 0.00 0.00; Zn 58: 1.24 -0.50 -1.23; O 87: 0.56 1.36 -1.09; Zn 64: -1.34 1.03 -1.73; Zn 63: 1.39 -0.33 2.07; O 131: 0.38 -2.38 -1.01; O 160: -0.48 -0.77 2.49; Zn 55: 1.07 2.65 0.43; O 81: -2.73 -1.08 0.07; O 75: 1.60 1.64 2.07; O 72: -1.48 -0.72 -2.65; In 22: -1.78 -2.34 -1.20; O 76: 2.15 -2.05 1.49; O 150: 3.18 -0.69 -0.84; In 1: -2.68 -0.42 2.16; O 122: -0.64 3.23 1.10; O 119: -3.03 1.56 -0.80; O 105: 1.67 -0.68 -3.23; O 141: -2.10 1.60 2.64; Zn 69: 1.84 2.55 -2.05; Zn 36: -0.24 2.29 2.99; Zn 71: -0.67 -2.69 2.56; In 24: -2.64 2.64 0.89", "nuclei": [{"nucleus": "¹⁷O of atom 81", "is": "the most changed O within 4 Å", "neighbours_(and_how_many_O_each_metal_has)": "In at 2.02 Å (5 O), In at 2.19 Å (6 O), In at 2.20 Å (7 O)", "from_the_defect_Å": 2.93, "in_the_perfect_film": "Zn at 1.98 Å (4 O), In at 2.03 Å (4 O), In at 2.31 Å (7 O), In at 2.35 Å (6 O)", "moved_from_there_Å": 0.29, "in_the_perfect_film_in_r²SCAN": {"C_Q_MHz": -3.52, "η": 0.31}, "C_Q_MHz": {"r²SCAN": 5.67, "LAK": 5.29, "HSE06": 5.99}, "η": {"r²SCAN": 0.55, "LAK": 0.53, "HSE06": 0.57}}, {"nucleus": "⁶⁷Zn of atom 63", "is": "the most changed metal within 4 Å", "neighbours": "O at 1.97, 1.97, 1.98 and 2.11 Å; nearest metal Zn at 2.79 Å", "from_the_defect_Å": 2.51, "in_the_perfect_film": "O at 1.90, 1.95, 1.98 and 2.06 Å; nearest metal Zn at 3.03 Å", "moved_from_there_Å": 0.6, "in_the_perfect_film_in_r²SCAN": {"C_Q_MHz": -14.2, "η": 0.45}, "C_Q_MHz": {"r²SCAN": 20.5, "LAK": 21.1, "HSE06": 21.1}, "η": {"r²SCAN": 0.64, "LAK": 0.64, "HSE06": 0.68}}], "other_atoms_within_4_Å": {"columns": "the atom (and its neighbours), its distance from the defect in Å, C_Q in MHz in the perfect film in r²SCAN, the same here in r²SCAN, LAK and HSE06, and η here in r²SCAN", "rows": ["Zn 58 (4 O) 1.82 27.0 12.4 12.8 12.8 0.66", "O 87 (Zn4) 1.83 -3.56 -3.82 -3.64 -3.95 0.53", "Zn 64 (4 O, was 5 O) 2.42 -15.8 15.1 15.6 15.6 0.56", "O 131 (InZn3, was In2Zn2) 2.62 -3.87 -3.38 -3.21 -3.62 0.59", "O 160 (InZn3) 2.65 -1.48 0.51 0.52 -0.56 0.78", "Zn 55 (4 O) 2.89 18.5 -8.6 -8.8 -8.9 0.29", "O 75 (InZn3) 3.09 -3.40 -2.86 -2.73 -3.02 0.86", "O 72 (In2Zn2) 3.12 2.03 -2.06 -1.99 -2.16 0.21", "In 22 (5 O, was 4 O) 3.18 -173 -178 -178 -190 0.22", "O 76 (In2Zn2, was In2Zn) 3.32 3.26 -2.24 -2.26 -2.15 0.72", "O 150 (In2Zn2) 3.36 0.36 1.91 1.80 2.02 0.81", "In 1 (6 O) 3.47 260 159 157 167 0.58", "O 122 (InZn3) 3.48 -3.25 -3.19 -3.00 -3.41 0.46", "O 119 (In2Zn2) 3.50 2.89 3.30 3.09 3.45 0.67", "O 105 (GaZn3, was GaZn2) 3.70 -2.84 -3.70 -3.55 -3.86 0.49", "O 141 (In2Zn2) 3.73 -2.34 -2.30 -2.25 -2.37 0.47", "Zn 69 (4 O) 3.75 -14.3 13.0 13.3 13.6 0.58", "Zn 36 (5 O) 3.77 10.2 8.6 8.8 8.6 0.94", "Zn 71 (4 O) 3.78 30.8 23.7 24.1 24.4 0.83", "In 24 (5 O) 3.84 256 263 261 277 0.55"]}, "run_times": ["r²SCAN ground state, with core levels and field gradients, in VASP, 2 runs (161 to 162 atoms): 599 to 769 s each on 16 vCPUs (AMD EPYC).", "LAK ground state, with core levels and field gradients, in VASP (161 atoms): 395 s on 16 vCPUs (AMD EPYC).", "HSE06 ground state, with core levels and field gradients, in VASP (161 atoms): 2,554 s on 16 vCPUs (AMD EPYC)."]}